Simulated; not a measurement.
{"step": "CH3CH* → CH2CH* + H*", "face": "TiSi(210)", "about": "Part of a network of reactions for the thermal atomic layer deposition of TiSi on itself. The slab was cut from the crystal at rev-vdW-DF2's lattice (a = 6.520, b = 3.632, c = 4.994 Å), and is 8.2 Å thick, with its lowest 56% of atoms held and Si outermost. In rev-vdW-DF2 it had the lowest surface energy of 38 endings of 9 low-index faces that aren't polar, each in its smallest cell, at chemical potentials midway between those of the film's equilibria with its two neighbouring solids. In rev-vdW-DF2's tests of this slab with Cl, CO and an adatom, a finer k-mesh than the energies' moved an energy of adsorption by up to 0.005 eV (0.3%), a wider cell (where the site was the same) by 0.006 eV (0.4%), and more held layers by 0.03 eV (1.6%), where the percentages are of those energies' mean size.", "method": "Plane-wave PAW DFT in our DFT code. rev-vdW-DF2 made the structures and vibrations, from starts that learned potentials proposed, and r²SCAN+rVV10, optB88-vdW and RPBE are single points on those structures. optB88-vdW is close kin to rev-vdW-DF2, so their agreement shows little, and RPBE has no dispersion, so it binds large fragments too weakly. A star marks what is adsorbed. Each fragment is alone in its cell on a clean face, where a film that grows is crowded and rough. Energies are electronic, with no zero-point energy unless they say so. The slab is Ti32Si32, with its lowest 36 atoms held, in a cell of 0.97 nm² by 25 Å, with a dipole correction. Its k-mesh is 2×2 shifted for structures and 3×3 shifted for energies, which are extrapolated from a Gaussian smearing of 0.2 eV. Each energy had a search for lower electronic states. rev-vdW-DF2's also tested for a magnet, and the other methods have spin only where it found one. Wavenumbers are with the slab held still, so by the reduced mass the stretch of a bond to one of its atoms is too low, by up to about half where that atom is much the lighter. Reactants and products are each at their lowest found, and apart, from runs that aren't among those timed here. Atoms count as bonded within 1.22 times the sum of their covalent radii plus 0.1 Å, and hollows of different stacking aren't told apart.", "search": "The learned potential PET-MAD began 18 scans and 40 guesses with the bonds half made, and refined the lowest, which it also tried at 24 other places. Another learned potential climbed from 32 copies of the lowest tops. DFT tried 3 of the lowest paths, and a lower one may exist. Moves between sites and conformers are taken to be faster than the step. One calculator jumped between all these structures, which is the likely cause of any warning on its trajectory's energy.", "known_errors": ["Against 15 barriers of small molecules on Ru, Rh, Ir and NiAl, derived from measurements (three are those of functionals that match molecular beams, one of them RPBE), the mean absolute error was 0.41 eV (46% of the mean size) in rev-vdW-DF2, 0.50 (55%) in r²SCAN+rVV10, 0.35 (39%) in optB88-vdW and 0.16 (18%) in RPBE. On average rev-vdW-DF2 put the 7 from the gas 0.56 eV (77%) too low, the 5 splittings on the surface 0.29 eV (31%) too low and the 3 recombinations 0.28 eV (22%) too high. In rev-vdW-DF2, 29 differences between them of over 0.2 eV (0.87 on average) were 58% off, and 86% had the right sign. So rev-vdW-DF2 missed our pass mark (0.2 eV and 25%, with differences under 50% off and 85% right in sign). RPBE met it. Trends between faces are barely tested. No measured case had a halogen, a precursor or a large ligand, or was on Mo or a silicide.", "A random 162 steps were searched again on PET-MAD alone, about three times as hard and from another seed. In rev-vdW-DF2 its top was over 0.1 eV lower (about 14% of a typical barrier) in 24, and that much higher in 11. Only 10 of the lower ones were converged saddles that lead to the products, and those were at most 0.5 eV lower.", "As a test of the program alone, VASP made r²SCAN+rVV10 single points on the same structures for 1099 steps of smaller fragments without spin. Its barriers differed from our DFT code's by a mean 0.004 eV (0.6% of their mean size), and by at most 0.03."], "outcome": "The top is a saddle that was converged on DFT's forces, with a negative curvature along its mode. DFT relaxations from its two sides gave the structures before and after it. Those could stop at 0.05 eV/Å, so either may be a shelf and no true minimum.", "top_above_the_reactants_eV": {"rev-vdW-DF2": 0.63, "r²SCAN+rVV10": 0.68, "optB88-vdW": 0.66, "RPBE": 0.67, "range": "0.05 eV, 8% of their mean size (0.05 eV without RPBE)"}, "reaction_energy_eV": {"rev-vdW-DF2": 0.4, "r²SCAN+rVV10": 0.44, "optB88-vdW": 0.4, "RPBE": 0.5, "range": "0.10 eV, 23% of their mean size (0.04 eV without RPBE)", "signs": "agree"}, "rates": {"about": "By transition-state theory, at kT/h over the highest in free energy of the top and the two sides, with no tunnelling, diffusion or count of equivalent paths. Where two fragments meet, a constant is per site, and is to be multiplied by both coverages. The adsorbate's atoms vibrate harmonically on a rigid slab, with imaginary modes and those under 50 cm⁻¹ raised to that, which understates the entropy of what is loosely bound.", "°C": [200, 300, 400], "forward": {"rev-vdW-DF2_zero_point_change_to_the_top_eV": -0.15, "rev-vdW-DF2_prefactor_over_the_top_at_300_°C_per_s": "5.8e+12", "log10_rate_constant_per_s": {"rev-vdW-DF2": [7.6, 8.5, 9.2], "r²SCAN+rVV10": [7.0, 8.1, 8.8], "optB88-vdW": [7.2, 8.3, 9.0], "RPBE": [7.1, 8.1, 8.9], "range": [0.6, 0.4, 0.4], "range_without_RPBE": [0.6, 0.4, 0.4]}}, "backward": {"rev-vdW-DF2_zero_point_change_to_the_top_eV": -0.01, "rev-vdW-DF2_prefactor_over_the_top_at_300_°C_per_s": "7.1e+12", "log10_rate_constant_per_s": {"rev-vdW-DF2": [10.5, 11.0, 11.3], "r²SCAN+rVV10": [10.4, 10.8, 11.2], "optB88-vdW": [10.2, 10.7, 11.1], "RPBE": [11.1, 11.4, 11.6], "range": [0.9, 0.7, 0.5], "range_without_RPBE": [0.3, 0.3, 0.2]}}}, "in_rev-vdW-DF2": {"apart": {"CH3CH*": "C to 1 Si and 2 Ti; H to 1 Ti (×2); C to 1 Ti", "CH2CH*": "C to 1 Si and 2 Ti; H to 1 Ti; C to 1 Ti", "H*": "H to 1 Si and 2 Ti"}, "along_the_path": {"before": {"eV_against_the_top_on_the_structures_mesh": -0.63, "parting_C3–H4_Å": 1.15, "bonded": "C to 1 Si and 2 Ti; H to 1 Ti (×2); C to 1 Ti"}, "top": {"eV_against_the_top_on_the_structures_mesh": 0.0, "parting_C3–H4_Å": 1.76, "bonded": "C to 1 Si and 2 Ti; H to 1 Ti (×2); C to 1 Ti"}, "after": {"eV_against_the_top_on_the_structures_mesh": -0.08, "parting_C3–H4_Å": 2.25, "bonded": "C to 1 Si and 2 Ti; H to 1 Ti; C to 1 Ti; H to 1 Si and 1 Ti"}}, "at_the_top": {"bonds_to_the_slab_Å": {"C1–Si(s)": [1.88], "C1–Ti(s)": [2.24, 2.37], "H2–Ti(s)": [2.08], "C3–Ti(s)": [2.29], "H4–Ti(s)": [1.81]}, "own_bonds_Å": {"C1–H2": 1.13, "C1–C3": 1.45, "C3–H5": 1.09, "C3–H6": 1.1}, "bader_charge_e": -1.44, "bader_charges_e": {"C1": -1.06, "H2": -0.01, "C3": -0.17, "H4": -0.26, "H5": 0.04, "H6": 0.04}, "work_function_eV": {"clean": 4.59, "with_it": 4.31}, "d_band_centre_of_the_bonded_atoms_when_clean_eV": 1.05, "largest_move_of_a_slab_atom_Å": 0.18, "wavenumbers_cm-1": "813i 167 265 318 430 467 556 707 847 964 1025 1156 1223 1404 1501 2609 2996 3068", "structure_Å": "C1 0.00 0.00 1.02; H2 0.74 -0.83 1.25; C3 -1.19 0.01 1.85; H4 -2.79 -0.03 1.12; H5 -1.44 0.93 2.38; H6 -1.40 -0.90 2.43; Ti(s) 1.05 -1.12 -0.79; Ti(s) -1.75 0.10 -0.36; Si(s) 0.45 1.56 0.07"}}, "run_times": ["a search for a fragment's poses with the learned potential PET-MAD (70 atoms): 101 s on 16 vCPUs (AMD EPYC).", "a search for a step's saddles with the learned potential PET-MAD (70 atoms): 577 s on 16 vCPUs (Intel Xeon).", "rev-vdW-DF2 search for a saddle and its ends in our DFT code, with the learned potential PET-MAD choosing the steps (70 atoms): 757 s on 16 vCPUs (Intel Xeon).", "rev-vdW-DF2 relaxation of a slab in our DFT code (64 atoms): 52 s on 16 vCPUs (Intel Xeon).", "rev-vdW-DF2 single point on a slab in our DFT code, with a search for lower electronic states, 3 runs (64 to 70 atoms): 60 to 315 s each on 16 vCPUs (AMD EPYC, Intel Xeon).", "r²SCAN+rVV10 single point on a slab in our DFT code, with a search for lower electronic states, 2 runs (64 to 70 atoms): 131 to 346 s each on 16 vCPUs (AMD EPYC, Intel Xeon).", "optB88-vdW single point on a slab in our DFT code, with a search for lower electronic states, 2 runs (64 to 70 atoms): 50 to 72 s each on 16 vCPUs (Intel Xeon).", "RPBE single point on a slab in our DFT code, with a search for lower electronic states, 2 runs (64 to 70 atoms): 32 to 66 s each on 16 vCPUs (AMD EPYC, Intel Xeon).", "searches for saddles and their ends with a learned potential, and not DFT (70 atoms): 17 s on one shared H100.", "rev-vdW-DF2 force constants of an adsorbate by finite differences in our DFT code (70 atoms): 387 s on 16 vCPUs (AMD EPYC)."]}